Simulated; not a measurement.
{"formula": "C10H12N4OS", "space_group": "P-1", "property": "band gap", "method": {"name": "HSE06, without phonons or spin–orbit coupling, but for the values that name the coupling", "program": "dft", "known_error": "In our tests on crystals of molecules or rare-gas atoms, HSE06's gap was 2 to 4.6 eV narrower than our G₀W₀'s and 3.8 narrower than one measured band gap, though 0.3 above one edge of absorption."}, "notes": ["Coordinates of k are in the reciprocal axes of the conventional cell."], "values": {"band_gap_eV": 4.32, "gap_type": "direct", "valence_top_at": "zone-boundary point k = (0.5, 0.5, 0.5)", "conduction_bottom_at": "zone-boundary point k = (0.5, 0.5, 0.5)", "least_direct_gap_eV": 4.32, "band_gap_with_spin_orbit_eV": 4.32}, "structure": {"cell": {"a": 5.895, "b": 6.345, "c": 15.294, "alpha": 89.17, "beta": 83.79, "gamma": 65.69}, "sites": [["C", "2i", 0.0763, 0.1664, 0.1316], ["C", "2i", 0.073, 0.131, 0.8679], ["C", "2i", 0.1162, 0.9435, 0.1058], ["C", "2i", 0.1452, 0.6863, 0.8191], ["C", "2i", 0.1602, 0.7023, 0.3306], ["C", "2i", 0.1586, 0.0167, 0.5923], ["C", "2i", 0.2941, 0.9882, 0.819], ["C", "2i", 0.3508, 0.786, 0.051], ["C", "2i", 0.3326, 0.763, 0.7956], ["C", "2i", 0.4088, 0.5897, 0.2788], ["H", "2i", 0.0452, 0.3047, 0.8871], ["H", "2i", 0.093, 0.2221, 0.3272], ["H", "2i", 0.166, 0.5162, 0.7988], ["H", "2i", 0.2214, 0.2281, 0.1141], ["H", "2i", 0.2591, 0.0831, 0.4053], ["H", "2i", 0.3151, 0.7752, 0.9828], ["H", "2i", 0.3322, 0.2423, 0.5606], ["H", "2i", 0.4205, 0.6101, 0.0752], ["H", "2i", 0.4191, 0.6995, 0.2239], ["H", "2i", 0.4408, 0.0443, 0.7973], ["H", "2i", 0.4452, 0.426, 0.6794], ["H", "2i", 0.4992, 0.8468, 0.0505], ["O", "2i", 0.4395, 0.3696, 0.2488], ["N", "2i", 0.0059, 0.6096, 0.3573], ["N", "2i", 0.0688, 0.9282, 0.3584], ["N", "2i", 0.1904, 0.214, 0.5961], ["N", "2i", 0.2062, 0.0612, 0.3458], ["S", "2i", 0.3429, 0.7604, 0.5424]], "relaxed_in": "r²SCAN+rVV10", "starting_structure": "a measured one from the Crystallography Open Database"}, "ground_state": {"method": "r²SCAN+rVV10", "program": "dft", "energy_above_hull_meV_per_atom": 246, "band_gap_eV": 3.53, "magnetic_order": "none"}, "notes_on_the_results": {"notes": ["Spin–orbit coupling doesn't change the gap in r²SCAN on this structure, and so is taken not to change HSE06's."]}, "run_times": {"this_property": ["HSE06 single point with band energies (56 atoms, 12 k-points, bands at 7 k-points): 31 s on 16 vCPUs (AMD EPYC).", "r²SCAN single point, 2 runs (56 atoms): 8 s (24 k-points) and 17 s (96 k-points) on 16 vCPUs (AMD EPYC).", "r²SCAN single point with band energies, 3 runs (56 atoms, 24 k-points): from 11 s (bands at 103 k-points) to 14 s (bands at 38 k-points) on 16 vCPUs (AMD EPYC), summing to 37 s.", "r²SCAN+SOC single point with band energies (56 atoms, 24 k-points, with a search for the band edges over many further k-points): 28 s on 16 vCPUs (AMD EPYC).", "Together these used 32 vCPU-minutes.", "Of these, the runs added for a study of the band edges with spin–orbit coupling (methods run: r²SCAN, r²SCAN+SOC) used 24 vCPU-minutes.", "A calculation may also rest on runs that weren't added for it."]}}